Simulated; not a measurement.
{"formula": "NbFe4Ru", "space_group": "F-43m", "property": "magnetic moments under pressure", "method": {"name": "r²SCAN, from cells of slightly less and more volume with the shape and atoms relaxed, at 0 K", "program": "dft", "known_error": "In our tests of r²SCAN on three strongly magnetic metals, the net moment's fall with pressure was within 12% of the measured one in two of them, but three times too small in YFe₂, and in 29 crystals whose d ln m/d ln V was 1 or more, another meta-GGA found no magnetic order in half, and typically differed by a factor of two in the rest."}, "notes": ["The remaining notes are on the crystal's structure and ground state.", "r²SCAN puts the magnetic metals Cr, Fe and Co too low in energy beside many of their compounds, so one that has been made can seem unstable, most of all where that element is among its competing phases.", "r²SCAN can give a metal moments that are too large, or that the real one lacks, and can choose the wrong order."], "caution": "The crystal's structure or ground state is in some doubt; see the notes after the results.", "values": {"log_moment_slope_with_log_volume": 1.02, "hydrostatic_bulk_modulus_GPa": 187}, "structure": {"cell": {"a": 6.812}, "sites": [["Nb", "4a", 0, 0, 0], ["Fe", "16e", 0.6248, 0.6248, 0.6248], ["Ru", "4c", 0.25, 0.25, 0.25]], "relaxed_in": "r²SCAN", "starting_structure": "a calculated one from the Alexandria database"}, "ground_state": {"method": "r²SCAN", "program": "dft", "energy_above_hull_meV_per_atom": 70, "magnetic_order": "ferrimagnetic"}, "notes_on_the_results": {"notes": ["With 2% less and more volume (steps of 0.02 in ln V), and the shape and atoms relaxed, in the same magnetic order, the pressure changes by +3.83 and −3.65 GPa, which is a bulk modulus of 187 GPa.", "The integral of the spin density's size, which is 2.29 μB per atom, changes by −2.19% when squeezed and by +1.89% when stretched, so d ln m/d ln V is 1.02. The net moment changes by −0.202 and +0.137 μB per formula unit.", "The remaining notes are on the crystal's structure and ground state.", "The ground state leaves out spin–orbit coupling, which is strong on Ru, and can change or remove the moments, and with them the order and any gap."]}, "run_times": {"this_property": ["r²SCAN relaxation in a fixed cell, 3 runs (6 atoms, 10×10×10 k-mesh, spin-polarised): from 9 s (1 step) to 10 s (2 steps) on 16 vCPUs (AMD EPYC), summing to 29 s."]}}